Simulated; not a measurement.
{"formula": "CsClO4", "space_group": "Pnma", "property": "dielectric response", "method": {"name": "r²SCAN perturbation theory, at 0 K", "program": "dft", "known_error": "In our tests against measurements, in r²SCAN, electronic permittivities of main-group and closed-shell compounds were typically 4% too high (65 crystals), and static ones under 20 were 4% off (85, mostly measured at room temperature)."}, "notes": ["The indices and the reflectance, at normal incidence, hold well below the gap and above the vibrations, and the polarisability is by Clausius and Mossotti's relation. A single permittivity is a mean over directions, and the single index and the reflectance follow from the mean electronic permittivity. The principal indices are listed lowest first, and the birefringence is their spread.", "Tensors have x along a and y in the plane of a and b, and a Born tensor is that of the atom at its site's listed position, with a row for each direction of the field. An element's sites are numbered in the structure's order.", "The listed frequencies are harmonic, at Γ and transverse, with each degenerate set given once. Stability away from Γ wasn't calculated.", "The remaining notes are on the crystal's structure and ground state.", "The gap in r²SCAN is typically 20 to 30% too narrow, by our tests."], "caution": "Some of these results are doubtful; see the notes after them.", "structure": {"cell": {"a": 9.943, "b": 5.951, "c": 7.856}, "sites": [["Cs", "4c", 0.187, 0.25, 0.1621], ["Cl", "4c", 0.0603, 0.25, 0.6962], ["O", "4c", 0.1644, 0.25, 0.5674], ["O", "4c", 0.4288, 0.25, 0.8815], ["O", "8d", 0.0752, 0.0515, 0.8026]], "relaxed_in": "r²SCAN", "starting_structure": "a calculated one from the Materials Project"}, "values": {"static_permittivity": 5.3, "electronic_permittivity": 2.18, "ionic_permittivity": 3.12, "refractive_index": 1.48, "principal_refractive_indices": [1.474, 1.478, 1.479], "birefringence": 0.005, "reflectance_below_the_gap": 0.037, "electronic_polarisability_Å3_per_formula_unit": 7.84, "static_permittivity_tensor": [[5.28, 0, 0], [0, 5.77, 0], [0, 0, 4.85]], "electronic_permittivity_tensor": [[2.19, 0, 0], [0, 2.18, 0], [0, 0, 2.17]], "born_charges_e": [{"site": "Cs", "mean": 1.35, "tensor": [[1.4, 0, -0.09], [0, 1.32, 0], [-0.07, 0, 1.33]]}, {"site": "Cl", "mean": 3.26, "tensor": [[3.2, 0, 0.11], [0, 3.37, 0], [-0.02, 0, 3.21]]}, {"site": "O1", "mean": -1.14, "tensor": [[-1.27, 0, 0.56], [0, -0.8, 0], [0.6, 0, -1.34]]}, {"site": "O2", "mean": -1.1, "tensor": [[-1.68, 0, 0.48], [0, -0.73, 0], [0.46, 0, -0.89]]}, {"site": "O3", "mean": -1.19, "tensor": [[-0.82, 0.1, -0.1], [0.09, -1.59, 0.53], [-0.06, 0.52, -1.16]]}], "infrared_active_frequencies_cm-1": [43, 49, 54, 57, 69, 82, 84, 103, 108, 110, 114, 454, 458, 460, 614, 615, 616, 623, 630, 945, 945, 1079, 1099, 1104, 1133, 1180], "permittivity_that_each_adds": [0.22, 0.36, 0.89, 0.35, 0.0, 0.08, 0.4, 0.17, 0.04, 0.29, 0.05, 0.0, 0.0, 0.0, 0.02, 0.0, 0.02, 0.02, 0.0, 0.0, 0.0, 0.08, 0.07, 0.0, 0.07, 0.0], "other_optical_frequencies_cm-1": [23, 31, 37, 38, 40, 43, 51, 57, 58, 70, 72, 79, 82, 87, 92, 93, 98, 101, 103, 106, 107, 110, 454, 454, 458, 458, 459, 614, 618, 618, 618, 621, 622, 627, 945, 945, 1079, 1090, 1092, 1104, 1125, 1125, 1139], "highest_polar_longitudinal_frequency_cm-1": 1184}, "measured": ["Measured: refractive index 1.479 (at 589 nm)."], "ground_state": {"method": "r²SCAN", "program": "dft", "energy_above_hull_meV_per_atom": 16, "magnetic_order": "none"}, "notes_on_the_results": {"notes": ["Of the 3.12 that the ions add to the mean permittivity, 0.89 comes from the vibration at 54 cm⁻¹ (kinetic energy 62% O, 26% Cs and 12% Cl), 0.40 from that at 84 cm⁻¹ (43% O, 33% Cs and 24% Cl) and 0.36 from that at 49 cm⁻¹ (65% Cs and 28% O). The lowest vibration that adds 0.1 or more is at 43 cm⁻¹ (72% O, 17% Cl and 11% Cs), and adds 0.22. The polar vibrations' mean frequency, weighted by what each adds and taken over inverse squares, is 63 cm⁻¹.", "The lowest optical vibration's kinetic energy is 56% O, 25% Cs and 18% Cl, and the highest one's 55% O and 45% Cl.", "The lowest vibration at Γ, at 23 cm⁻¹, is too near zero to tell whether the crystal would distort.", "The structure's symmetry forbids piezoelectricity."]}, "run_times": {"this_property": ["r²SCAN DFPT Γ-point phonons, permittivity and Born charges with their ground state (24 atoms, 24 k-points, further k-points of its own for the field's response): 52 s on 16 vCPUs (AMD EPYC)."]}}